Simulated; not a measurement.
{"formula": "Ba4AgInI2", "space_group": "P2/m", "property": "relaxed structure and formation energy", "method": {"name": "r²SCAN+rVV10", "program": "dft"}, "notes": ["A learned potential took the relaxation's first steps, and DFT finished it. No distortion of lower symmetry was looked for, except any that an order of spins or orbitals brings, so the crystal may be unstable against one.", "The values with spin–orbit coupling rest on a further run, with no atom moved and the spins started along c. All the others leave it out.", "The hull is built from a list of measured and predicted phases of these elements, in the same method. Most of those were relaxed by a learned potential and then loosely by DFT, which in a few left the potential's cell as it was.", "In our tests the cohesive energies of 22 transition metals missed by 0.4 eV per atom on average, and a compound carries its elements' errors in proportion.", "The states at the Fermi level are averaged over about 0.1 eV.", "A label such as Ba1 counts that element's sites, in the structure's order.", "The formation energy is relative to bcc Ba, fcc Ag, fcc In and solid I₂.", "Our list of phases has no other structure of this formula, so none was compared."], "caution": "Some of these results are doubtful; see the notes after them.", "structure": {"cell": {"a": 8.346, "b": 4.739, "c": 9.287, "beta": 106.98}, "sites": [["Ba", "2m", 0.2508, 0, 0.7681], ["Ba", "2n", 0.2401, 0.5, 0.2243], ["Ag", "1a", 0, 0, 0], ["In", "1e", 0.5, 0.5, 0], ["I", "1f", 0, 0.5, 0.5], ["I", "1g", 0.5, 0, 0.5]], "relaxed_in": "r²SCAN+rVV10", "before_relaxation": {"source": "a calculated one from the Alexandria database", "space_group": "P2/m", "cell": {"a": 8.538, "b": 4.784, "c": 9.416, "beta": 106.81}, "sites": [["Ba", "2m", 0.2522, 0, 0.7707], ["Ba", "2n", 0.2417, 0.5, 0.2209], ["Ag", "1a", 0, 0, 0], ["In", "1e", 0.5, 0.5, 0], ["I", "1f", 0, 0.5, 0.5], ["I", "1g", 0.5, 0, 0.5]]}}, "values": {"formation_energy_eV_per_atom": -0.959, "energy_above_hull_meV_per_atom": 77, "cohesive_energy_eV_per_atom": 3.16, "band_gap_eV": 0.0, "states_at_fermi_level_per_eV_per_atom": 0.54, "unenhanced_sommerfeld_coefficient_mJ_per_K2_per_mol_of_atoms": 1.27, "density_g_per_cm3": 4.85, "volume_Å3_per_atom": 43.91, "magnetic_order": "ferromagnetic", "kind_of_order_is_decided_in_this_method": false, "net_moment_μB_per_formula_unit": 0.65, "formation_energy_with_spin_orbit_eV_per_atom": -0.954, "band_gap_with_spin_orbit_eV": 0.0, "states_at_fermi_level_with_spin_orbit_per_eV_per_atom": 0.54, "dimensions_of_bonding": 3, "is_polar": false, "nearest_neighbours_Å": {"Ba–Ag": 3.4, "Ba–In": 3.42, "Ba–I": 3.63}, "neighbours": {"Ba1": "1 Ag at 3.41 Å, 2 In at 3.46 Å and 3 I (2 at 3.63 and 1 at 3.68 Å)", "Ba2": "2 Ag at 3.40 Å, 1 In at 3.42 Å and 3 I (1 at 3.68 and 2 at 3.69 Å)", "Ag": "6 Ba (4 at 3.40 and 2 at 3.41 Å) [octahedron]", "In": "6 Ba (2 at 3.42 and 4 at 3.46 Å) [octahedron, angles 86 to 94°]", "I1": "6 Ba (4 at 3.63 and 2 at 3.68 Å) [IBa₆ octahedron, angles 81 to 99°]", "I2": "6 Ba (2 at 3.68 and 4 at 3.69 Å) [IBa₆ octahedron, angles 80 to 100°]"}, "lowest_mixture_of_other_formulas": [{"formula": "Ba5In2I2", "space_group": "Cmce", "share_of_atoms": 0.422, "formation_energy_eV_per_atom": -1.02, "structure_is_from": "Alexandria"}, {"formula": "Ba2Ag2I", "space_group": "R-3m", "share_of_atoms": 0.312, "formation_energy_eV_per_atom": -0.83, "structure_is_from": "Alexandria"}, {"formula": "Ba5InI4", "space_group": "I4/m", "share_of_atoms": 0.234, "formation_energy_eV_per_atom": -1.428, "structure_is_from": "Alexandria"}, {"formula": "Ba3In", "space_group": "P6_3/m", "share_of_atoms": 0.031, "formation_energy_eV_per_atom": -0.361, "structure_is_from": "OQMD"}], "energy_above_that_mixture_meV_per_atom": 77}, "notes_on_the_results": {"notes": ["Through its 3 I, each Ba shares edges with 3 Ba, and corners with 9 Ba (Ba–I–Ba 80 to 180°). That count leaves out Ag and In.", "The magnetic order is undecided, since no order with opposed spins was tried. DFT often gives a metal weak moments that the real one lacks, so this one's may not be real."], "on_the_method": {"known_error": "On compounds with a large volume per atom in our tests, it missed measured formation enthalpies by 0.06 eV per atom and volumes by 1.7% on average. Its competing phases and elements may have used any of our builds. Put on one zero, their energies agreed within 0.13 meV per atom in nine of ten, but about one magnetic run in fifty ended in another state."}}, "run_times": {"relaxation_and_ground_state": ["The learned potential PET-MAD, first guess at the structure, which DFT may not use (8 atoms): 16 s on 4 vCPUs (AMD EPYC).", "r²SCAN+rVV10 single point, 2 runs (8 atoms): 21 s (100 k-points, light settings) and 46 s (32 k-points, spin-polarised) on 4 vCPUs (Intel Xeon).", "r²SCAN+rVV10 single point, 2 runs (8 atoms, 100 k-points, spin-polarised, light settings): 15 to 16 s each on 16 vCPUs (Intel Xeon).", "r²SCAN+rVV10 relaxation, 4 runs (8 atoms): from 19 s (120 k-points, 6 steps) to 1.9 min (270 k-points, spin-polarised, 5 steps) on 16 vCPUs (Intel Xeon), summing to 4.3 min.", "r²SCAN+rVV10 single point with band energies (8 atoms, 270 k-points, bands at 208 k-points, spin-polarised): 96 s on 16 vCPUs (Intel Xeon).", "r²SCAN+rVV10 single point with density of states (8 atoms, 54 k-points, 432-point k-mesh for the density of states, spin-polarised): 39 s on 16 vCPUs (Intel Xeon).", "r²SCAN+rVV10+SOC single point with density of states (8 atoms, 54 k-points, 432-point k-mesh for the density of states): 2.0 min on 16 vCPUs (Intel Xeon).", "Together these used 2.5 vCPU-hours."]}}